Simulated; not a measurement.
{"material": "amorphous SiO₂/largely crystalline HfO₂ with an oxide layer of 50% Mg and 50% Sr, at 10.9×10¹⁴ cations/cm²", "family": "thinner and thicker dipole layers between amorphous silica and largely crystalline hafnia", "design": {"dopant": "Mg", "codopant": "Sr", "share": 50, "cations": 12}, "added_cations_1e14_per_cm2": {"Mg": 5.44, "Sr": 5.44}, "method": "Learned potentials made this structure. NEP89 quenched the two films, and PET-MAD relaxed them, and then, with every mass set to 25 u, melted the middle of the stack at 5000 K, held it at 3200 K for 4.5 ps, cooled it to 1400 K in 9 ps and then to 100 K, and relaxed it. r²SCAN at 500 eV (PAW, Γ point, dipole correction) then relaxed it for up to 12 steps, towards 0.12 eV/Å. Atoms tagged 0 stayed where the potentials put them, and those tagged 2 moved as one body. The undoped stacks' and crystalline oxides' values were calculated beforehand in the DFT code, with the same PAW files. A threshold shift is the vacuum step of a blank, which is the same stack with a layer of HfO₂, less this stack's. The blank's layer has as many cations as this one. What HSE06 adds to the blank is taken from a blank with eight. No cell was tested for whether bonds still join the silica to the hafnia.", "check_against_measurements": "At this dose the method failed its check. With La, Al and Y, mean shifts from the blank were 0.37 V off, where predicting no shift gives 0.29, though the three came out in the measured order. From the stack with no layer, which wasn't the check's zero, they were 0.20 V off. The measured values were interpolated or scaled from other doses, and the other elements and quantities are unchecked at this one. Measured with Mg alone, in other stacks: −0.2 V (Ritzenthaler et al., ICICDT 2015) and −0.5 V (Sato et al., VLSI Symposium 2008), both at unknown doses. Measured with Sr alone, in other stacks: the most negative of five caps of unknown dose (Kirsch et al., Applied Physics Letters, 2008), whose shifts were 0.25 to 0.6 V in size (Sivasubramani et al., VLSI Symposium 2007).", "limits": "There is no silicon channel, gate metal or fixed charge, and the layer was put at the interface by hand. The potentials have no explicit long-range electrostatics. PET-MAD's energies favour large dipoles more than r²SCAN's do, so it probably exaggerates differences between layers. The slab's free faces can set its gap. The melt's height is fixed by an assumed volume for each oxide, which the added thickness mostly repeats.", "note": "This is one small glass. Its step scatters from glass to glass by 0.6 to 1.2 V, depending on the layer, so only the mean of many is a prediction. A state's shares are as the DFT code divides it among the atoms, and another division would give other shares.", "zero_of_the_shifts": "The blank only adds HfO₂ to HfO₂, which should shift nothing, yet its vacuum step lies 0.41 ± 0.05 V from that of the stack with no layer, for an unknown cause. So the zero of these shifts is unsure by about that much, and those from the blank were mostly more negative than the measured ones.", "threshold_shift_of_all_cells_V": {"mean": -1.234, "standard_error": 0.091, "cells": 128, "mean_from_the_stack_with_no_layer": -0.824}, "r2SCAN": {"vacuum_step_hafnia_less_silica_eV": -0.299, "slab_gap_eV": 3.804, "highest_filled_state_shares": {"O": 0.95, "Si": 0.0, "Hf": 0.05, "Sr": 0.0, "Mg": 0.0}, "lowest_empty_state_shares": {"O": 0.64, "Si": 0.15, "Hf": 0.01, "Sr": 0.08, "Mg": 0.12}, "threshold_shift_V": -1.693, "largest_force_left_eV_per_angstrom": 0.091, "dopants": {"Mg": {"effective_coordination_number": 3.93, "oxygen_bond_angstrom": 1.982, "share_of_its_oxygens_on_Si": 0.68, "share_of_its_oxygens_on_Hf": 0.32}, "Sr": {"effective_coordination_number": 5.63, "oxygen_bond_angstrom": 2.543, "share_of_its_oxygens_on_Si": 0.59, "share_of_its_oxygens_on_Hf": 0.47}}, "Si_O_Si_bridges": 39, "oxygens_on_one_Si": 18, "O_O_bonds": 0}, "structure_from_the_learned_potentials": {"cell_angstrom": [10.5, 10.5, 30.0], "elements": "O O Si O Si Si Si O O O O Si O O O O O O O Si O Si O Si O Si Si O O Si O Si O O O O O Si O O Si O Si Si O O Si O O O O Si Si O O O Si O Si O O O O O O O O Si O Si Si O Hf O O Hf O Hf O O Hf O Hf O O O O O Hf Hf O O Hf O O O O Hf O O Hf O O O O O O O Hf Hf O O O O Hf O Hf O Hf Hf O O Hf Hf Hf O O Hf O O Hf O Hf O O O O Hf O Hf O O O O Sr Sr Mg O Sr Mg O Sr Mg Sr O O O O O Mg O Sr O O O O Mg Mg", "tags": "011100011011011010010101011011011011110001000101111110110001100010011101221111111222212112211211212112111122122121222221122211212222211122112121111111111111111111111111", "positions_angstrom": [[1.367, 3.552, 9.076], [0.634, 5.307, 10.875], [6.754, 5.057, 9.583], [4.083, 5.632, 14.731], [2.68, 0.043, 7.281], [1.785, 3.06, 7.58], [7.221, 2.867, 5.965], [8.399, 1.547, 15.564], [8.921, 10.029, 11.031], [1.906, 1.447, 7.513], [6.816, 8.457, 11.276], [8.928, 0.053, 15.833], [5.672, 4.278, 8.668], [3.579, 7.278, 16.711], [6.083, 6.96, 15.925], [3.459, 10.0, 8.627], [2.651, 3.346, 14.293], [0.466, 3.497, 6.655], [2.461, 7.602, 8.607], [9.487, 5.02, 14.094], [6.526, 1.433, 5.564], [4.63, 6.183, 16.131], [8.234, 2.994, 7.317], [7.358, 9.86, 10.614], [9.153, 5.465, 6.587], [5.491, 7.45, 11.183], [5.814, 1.456, 12.248], [6.089, 9.77, 6.798], [6.225, 0.464, 11.019], [1.527, 0.761, 16.002], [8.081, 5.749, 8.906], [10.492, 9.461, 10.923], [9.661, 3.078, 10.806], [5.876, 3.805, 6.178], [3.86, 8.894, 14.375], [1.998, 6.942, 12.668], [5.88, 6.21, 10.258], [0.742, 3.671, 10.593], [10.291, 7.312, 7.9], [7.688, 7.738, 7.376], [4.943, 3.433, 7.489], [5.228, 0.47, 13.456], [8.811, 6.591, 7.708], [9.366, 3.856, 6.435], [3.839, 0.305, 6.134], [10.403, 7.901, 11.457], [5.399, 0.698, 6.53], [1.625, 2.91, 11.633], [10.101, 6.171, 13.164], [5.329, 6.922, 12.66], [0.084, 0.226, 15.466], [0.659, 6.518, 11.937], [8.316, 3.267, 11.674], [5.242, 8.067, 8.588], [7.272, 4.081, 10.778], [8.385, 5.734, 14.981], [3.756, 8.474, 9.159], [8.5, 3.417, 5.046], [6.584, 8.789, 7.965], [8.583, 9.251, 14.945], [8.669, 3.947, 13.142], [1.533, 9.385, 6.985], [3.312, 3.668, 7.278], [7.314, 9.8, 9.014], [4.872, 2.715, 12.298], [0.505, 9.265, 9.378], [5.182, 1.82, 7.72], [4.156, 10.437, 14.621], [7.43, 2.04, 12.447], [1.62, 3.766, 15.403], [1.046, 8.33, 8.164], [0.901, 10.315, 11.949], [8.435, 9.587, 23.42], [4.937, 0.522, 24.947], [8.408, 5.091, 17.547], [1.52, 0.07, 19.396], [10.174, 1.349, 19.059], [4.829, 5.304, 19.532], [8.543, 10.17, 17.368], [6.514, 1.247, 19.185], [10.225, 2.66, 20.8], [10.183, 5.455, 23.138], [1.431, 4.336, 23.424], [3.185, 0.199, 23.136], [3.184, 5.446, 23.129], [6.586, 9.243, 19.281], [10.185, 0.204, 23.128], [8.411, 9.322, 21.195], [1.769, 6.662, 17.389], [6.685, 6.922, 24.52], [1.433, 0.521, 24.948], [1.386, 6.828, 21.239], [4.94, 0.09, 19.902], [1.431, 2.963, 24.898], [3.378, 9.193, 19.29], [8.436, 1.534, 20.899], [4.93, 2.964, 24.902], [8.213, 5.168, 19.519], [3.183, 2.92, 22.942], [3.445, 3.815, 19.194], [6.665, 2.642, 20.851], [8.432, 5.775, 24.954], [1.446, 1.509, 20.847], [1.486, 3.957, 21.315], [1.502, 9.362, 21.161], [1.384, 2.365, 16.294], [10.184, 8.178, 22.941], [6.684, 8.176, 22.937], [6.701, 7.874, 20.782], [10.185, 6.925, 24.526], [4.934, 5.773, 24.943], [4.888, 6.792, 20.989], [10.185, 2.928, 22.94], [3.377, 1.219, 19.249], [3.185, 6.92, 24.517], [3.184, 8.172, 22.933], [10.186, 1.671, 24.522], [6.686, 0.203, 23.13], [6.685, 1.669, 24.526], [3.186, 2.698, 20.808], [10.118, 4.125, 19.434], [8.436, 0.521, 24.948], [1.434, 9.586, 23.419], [3.185, 1.669, 24.526], [10.301, 7.957, 20.775], [4.93, 4.095, 21.281], [8.434, 8.216, 24.894], [3.127, 7.836, 20.821], [4.934, 8.214, 24.891], [8.436, 2.963, 24.896], [4.934, 4.332, 23.423], [6.685, 5.451, 23.132], [8.435, 4.338, 23.426], [4.939, 1.531, 21.273], [6.595, 6.507, 19.211], [8.593, 6.818, 20.691], [1.437, 8.215, 24.892], [4.936, 9.586, 23.42], [8.313, 4.033, 21.286], [8.465, 0.05, 19.47], [1.436, 5.774, 24.95], [4.718, 0.415, 16.04], [6.679, 2.924, 22.945], [1.899, 10.49, 17.32], [7.293, 7.624, 13.814], [0.798, 8.74, 14.067], [4.508, 3.864, 13.909], [6.07, 3.583, 15.21], [5.222, 8.897, 17.205], [1.868, 1.443, 12.708], [1.848, 4.849, 16.58], [9.05, 7.6, 17.166], [3.671, 7.139, 13.55], [9.667, 3.021, 17.286], [5.004, 5.097, 17.294], [10.212, 9.322, 19.28], [4.095, 8.223, 10.732], [3.0, 6.382, 19.244], [0.071, 4.096, 14.88], [7.458, 2.626, 14.363], [0.658, 7.577, 16.119], [4.805, 2.599, 17.355], [6.55, 3.923, 19.284], [2.494, 0.563, 14.587], [4.985, 9.256, 21.367], [0.309, 6.742, 18.824], [1.285, 5.331, 19.972], [6.953, 5.086, 16.247]]}, "structure_after_r2SCAN": {"cell_angstrom": [10.5, 10.5, 30.0], "elements": "O O Si O Si Si Si O O O O Si O O O O O O O Si O Si O Si O Si Si O O Si O Si O O O O O Si O O Si O Si Si O O Si O O O O Si Si O O O Si O Si O O O O O O O O Si O Si Si O Hf O O Hf O Hf O O Hf O Hf O O O O O Hf Hf O O Hf O O O O Hf O O Hf O O O O O O O Hf Hf O O O O Hf O Hf O Hf Hf O O Hf Hf Hf O O Hf O O Hf O Hf O O O O Hf O Hf O O O O Sr Sr Mg O Sr Mg O Sr Mg Sr O O O O O Mg O Sr O O O O Mg Mg", "tags": "011100011011011010010101011011011011110001000101111110110001100010011101221111111222212112211211212112111122122121222221122211212222211122112121111111111111111111111111", "positions_angstrom": [[1.367, 3.552, 9.076], [0.719, 5.273, 10.87], [6.757, 5.06, 9.596], [4.274, 5.495, 14.737], [2.68, 0.043, 7.281], [1.785, 3.06, 7.58], [7.221, 2.867, 5.965], [8.511, 1.304, 15.522], [8.96, 9.957, 11.036], [1.906, 1.447, 7.513], [6.831, 8.442, 11.259], [9.081, -0.18, 15.777], [5.672, 4.278, 8.668], [3.857, 7.098, 16.744], [6.327, 6.761, 15.903], [3.459, 10.0, 8.627], [2.838, 3.153, 14.244], [0.466, 3.497, 6.655], [2.461, 7.602, 8.607], [9.707, 4.892, 14.094], [6.526, 1.433, 5.564], [4.875, 5.991, 16.143], [8.234, 2.994, 7.317], [7.396, 9.833, 10.612], [9.153, 5.465, 6.587], [5.5, 7.45, 11.189], [5.889, 1.476, 12.184], [6.089, 9.77, 6.798], [6.289, 0.464, 10.978], [1.713, 0.561, 15.981], [8.081, 5.749, 8.906], [10.533, 9.416, 10.943], [9.689, 3.079, 10.72], [5.876, 3.805, 6.178], [4.159, 8.794, 14.406], [2.146, 6.903, 12.644], [5.872, 6.221, 10.232], [0.774, 3.639, 10.595], [10.291, 7.312, 7.9], [7.688, 7.738, 7.376], [4.943, 3.433, 7.489], [5.255, 0.501, 13.363], [8.811, 6.591, 7.708], [9.366, 3.856, 6.435], [3.839, 0.305, 6.134], [10.501, 7.844, 11.469], [5.399, 0.698, 6.53], [1.618, 2.845, 11.64], [10.287, 6.087, 13.19], [5.396, 6.873, 12.65], [0.234, 0.079, 15.493], [0.795, 6.472, 11.937], [8.386, 3.265, 11.644], [5.242, 8.067, 8.588], [7.325, 4.131, 10.808], [8.63, 5.594, 15.016], [3.756, 8.474, 9.159], [8.5, 3.417, 5.046], [6.584, 8.789, 7.965], [8.808, 9.07, 14.788], [8.852, 3.868, 13.112], [1.533, 9.385, 6.985], [3.312, 3.668, 7.278], [7.314, 9.8, 9.014], [5.001, 2.765, 12.185], [0.505, 9.265, 9.378], [5.182, 1.82, 7.72], [4.304, 10.368, 14.569], [7.526, 2.016, 12.385], [1.825, 3.57, 15.38], [1.046, 8.33, 8.164], [0.945, 10.27, 11.959], [8.684, 9.167, 23.365], [5.186, 0.103, 24.892], [8.665, 4.76, 17.511], [1.746, -0.292, 19.349], [10.392, 0.99, 19.001], [5.079, 4.952, 19.501], [8.674, 9.849, 17.275], [6.727, 0.862, 19.126], [10.464, 2.278, 20.748], [10.431, 5.035, 23.084], [1.679, 3.916, 23.369], [3.434, -0.221, 23.08], [3.432, 5.027, 23.074], [6.818, 8.851, 19.205], [10.434, -0.216, 23.072], [8.641, 8.934, 21.132], [2.032, 6.454, 17.373], [6.933, 6.503, 24.466], [1.681, 0.101, 24.893], [1.621, 6.436, 21.183], [5.16, -0.291, 19.863], [1.679, 2.543, 24.843], [3.572, 8.819, 19.228], [8.664, 1.145, 20.839], [5.178, 2.545, 24.847], [8.461, 4.792, 19.495], [3.431, 2.501, 22.887], [3.743, 3.427, 19.129], [6.896, 2.257, 20.798], [8.68, 5.355, 24.899], [1.674, 1.121, 20.794], [1.741, 3.567, 21.24], [1.725, 8.972, 21.093], [1.588, 2.167, 16.26], [10.432, 7.758, 22.886], [6.932, 7.756, 22.882], [6.939, 7.499, 20.729], [10.433, 6.505, 24.471], [5.183, 5.354, 24.888], [5.119, 6.409, 20.946], [10.434, 2.508, 22.885], [3.603, 0.841, 19.216], [3.434, 6.5, 24.462], [3.433, 7.752, 22.878], [10.434, 1.251, 24.467], [6.934, -0.216, 23.075], [6.934, 1.249, 24.47], [3.429, 2.317, 20.748], [10.362, 3.762, 19.388], [8.684, 0.102, 24.893], [1.683, 9.166, 23.364], [3.433, 1.25, 24.471], [10.55, 7.58, 20.718], [5.193, 3.701, 21.22], [8.682, 7.797, 24.839], [3.356, 7.45, 20.77], [5.182, 7.795, 24.836], [8.685, 2.543, 24.841], [5.182, 3.912, 23.368], [6.934, 5.031, 23.077], [8.683, 3.918, 23.371], [5.179, 1.138, 21.228], [6.854, 6.114, 19.201], [8.853, 6.436, 20.644], [1.685, 7.795, 24.837], [5.184, 9.166, 23.364], [8.553, 3.635, 21.227], [8.682, -0.326, 19.428], [1.685, 5.354, 24.894], [4.902, 0.36, 15.961], [6.928, 2.505, 22.89], [2.119, 10.239, 17.252], [7.455, 7.391, 13.77], [0.829, 8.606, 14.071], [4.694, 3.752, 13.9], [6.296, 3.45, 15.126], [5.49, 8.792, 17.043], [1.952, 1.382, 12.719], [2.083, 4.652, 16.542], [9.294, 7.295, 17.167], [3.786, 7.038, 13.638], [9.868, 2.685, 17.268], [5.26, 4.865, 17.256], [10.42, 8.953, 19.189], [4.111, 8.24, 10.732], [3.24, 6.002, 19.196], [0.282, 3.915, 14.828], [7.673, 2.468, 14.327], [0.912, 7.367, 16.094], [5.173, 2.342, 17.358], [6.812, 3.529, 19.202], [2.625, 0.38, 14.542], [5.222, 8.857, 21.3], [0.561, 6.417, 18.775], [1.53, 4.951, 19.897], [7.191, 4.879, 16.246]]}, "run_times": ["melt and quench of 2 cells with the learned potential PET-MAD, 64 runs (168 atoms): 3,238 to 5,884 s each on 4 vCPUs (AMD EPYC, Intel Xeon).", "r²SCAN relaxation, 128 runs (168 atoms): 125 to 979 s each on 16 vCPUs (AMD EPYC, Intel Xeon).", "HSE06 single point, 4 runs (168 atoms): 448 to 914 s each on 16 vCPUs (AMD EPYC, Intel Xeon)."]}